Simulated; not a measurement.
{"formula": "Na2Te2O5", "space_group": "C2/c", "property": "point defect", "of": {"defect": "interstitial Te"}, "method": {"name": "HSE06 supercell at one k-point, with the atoms held where r²SCAN left them after a search in PBEsol, and corrected for its size", "program": "VASP 6.6.1, with our DFT code for the band gap and the permittivities, and pydefect 0.10.1 for the correction"}, "notes": ["Charges from +4 to −2 were calculated, in a supercell of 72 atoms whose images lie 9.8 Å apart. There, at one mean-value k-point, away from Γ, VASP relaxed 23 defect structures with PBEsol, and then, with r²SCAN, the best at each charge that the defect held. A relaxation stops, often at its first step in the second functional, once it is predicted to gain under 4 meV more in the first or 8 meV in the second, and that gain is counted. One that runs out of steps may have up to 50 meV left. The size correction (after Kumagai and Oba) uses a static permittivity of 6 to 40 by axis.", "The remaining notes are on the crystal's structure and ground state.", "The gap in r²SCAN is typically 20 to 30% too narrow, by our tests."], "caution": "Some of these results are doubtful; see the notes after them.", "structure": {"cell": {"a": 23.513, "b": 4.894, "c": 9.741, "beta": 102.63}, "sites": [["Na", "8f", 0.0511, 0.0174, 0.4111], ["Na", "8f", 0.1709, 0.0068, 0.706], ["Te", "8f", 0.06, 0.4954, 0.1779], ["Te", "8f", 0.1896, 0.4114, 0.4537], ["O", "8f", 0.046, 0.47, 0.861], ["O", "8f", 0.0523, 0.1194, 0.1549], ["O", "8f", 0.1459, 0.4958, 0.248], ["O", "8f", 0.1475, 0.0989, 0.4621], ["O", "8f", 0.2469, 0.252, 0.3654]], "relaxed_in": "r²SCAN", "starting_structure": "a measured one from the Crystallography Open Database"}, "values": {"host_band_gap_eV": 4.09, "stable_charges": [4, 2, 0, -2], "further_charges_may_be_stable": true, "transition_levels": [{"charges": "+4/+2", "above_valence_band_eV": 1.17, "below_conduction_band_eV": 2.92}, {"charges": "+2/0", "above_valence_band_eV": 1.93, "below_conduction_band_eV": 2.16}, {"charges": "0/-2", "above_valence_band_eV": 2.9, "below_conduction_band_eV": 1.19}]}, "ground_state": {"method": "r²SCAN", "program": "our DFT code", "energy_above_hull_meV_per_atom": 0, "magnetic_order": "none"}, "notes_on_the_results": {"notes": ["VASP then ran HSE06 on seven of the defect's structures and on the perfect cell, with the atoms held. Those are the states that were stable in r²SCAN or might become so, and the hybrid hasn't tested any other charge. The valence-band top is the perfect cell's highest level, moved by r²SCAN's step from its k-point to the true top, and the gap of 4.1 eV is HSE06's by our DFT code. These values leave out spin–orbit coupling, which narrows the ground state's gap by 0.04 eV.", "As the Fermi level rises through the gap, the defect's charge goes from +4 to +2, then 0, then −2. (+4/+2) lies 1.17 eV above the valence-band top and 2.92 eV below the conduction-band bottom. It takes more than one electron at once (negative U), and there the charge +3 lies 0.70 eV higher. (+2/0) lies 1.93 eV above the valence-band top and 2.16 eV below the conduction-band bottom. It takes more than one electron at once (negative U), and there the charge +1 lies 0.24 eV higher. (0/−2) lies 2.90 eV above the valence-band top and 1.19 eV below the conduction-band bottom. It takes more than one electron at once (negative U), and there the charge −1 lies 0.48 eV higher.", "Counting from the valence-band top, the study from r²SCAN's energies, in the same gap, has (+4/+2) at 1.06 eV; (+2/0) at 1.81 eV; (0/−2) at 2.85 eV.", "At a charge of +4, it has 4 O at 1.88 to 2.21 Å, and one Na atom has moved 3.1 Å away from it. At a charge of +2, it has 3 O at 2.03 to 2.28 Å, and one Na atom has moved 1.6 Å away from it. At a charge of 0, it has 1 O at 2.00 Å, and one Na atom has moved 1.4 Å away from it. At a charge of −2, it has 1 O at 2.56 Å, 1 Te at 2.58 Å and 3 Na at 2.94 to 3.12 Å, and 2 O atoms have moved 1.1 to 1.3 Å away from it.", "At a charge of −2, HSE06 leaves a force of 0.8 eV/Å, net of any in the perfect cell, on an atom, so that state might gain up to some tenths of an eV by relaxing.", "At a charge of +4, +2 and −2 at least one starting structure didn't settle, or rearranged the whole cell, and is left out. The search stops at a charge of +4, though the defect has more electrons to lose. So a level may be missing where the Fermi level is low.", "Only its likeliest places were calculated, so a lower one may have been missed. At a charge of +4 it has pushed one Na so far that it may have taken that atom's site, and left that atom as the interstitial. The two may then cost less apart. Only the nearest neighbours are listed, so longer bonds may be left out.", "HSE06 often makes so wide a gap too narrow, by a few tenths of an eV or, in the widest, by over 2 eV, so levels may lie further from one edge or both than is given, and one just inside the true gap may be missed."], "on_the_method": {"known_error": "This sort of defect wasn't checked systematically, but donors' levels deeper than 0.1 eV were 0.3 eV from measured ones on average, and anion vacancies' 0.5 eV."}}, "run_times": {"this_property": ["Our DFT code, r²SCAN single point (36 atoms, 25 k-points): 34 s on 4 vCPUs (Intel Xeon Platinum 8259CL).", "Our DFT code, HSE06 single point with band energies (36 atoms, 10 k-points, bands at 4 k-points): 4.7 min on 16 vCPUs (Intel Xeon).", "Our DFT code, r²SCAN single point with band energies (36 atoms, 36 k-points, bands at 4 k-points): 36 s on 4 vCPUs (Intel Xeon 6975P-C).", "Our DFT code, r²SCAN DFPT Γ-point phonons, permittivity and Born charges with their ground state (36 atoms, 25 k-points, further k-points of its own for the field's response): 8 s on one H100 GPU.", "pydefect, finite-size charge corrections, 30 runs: 2 to 4 s each on 4 vCPUs (AMD EPYC), summing to 77 s.", "Its runs, timed or not, include those on the perfect crystal, and the semilocal search for the defect's structures."]}}